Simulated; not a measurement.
{"formula": "Mn2NiGe2", "space_group": "Pmc2_1", "property": "altermagnetism and spin splitting", "method": {"name": "r²SCAN", "program": "The DFT code and BoltzTraP2 26.3.1", "known_error": "Its classing of a given order agreed with a second analysis for all 137 antiferromagnets in our tests, and r²SCAN overstated the largest splitting by 40% in the one metal that we set against photoemission (Yang et al., arXiv:2405.12575)."}, "notes": ["These values belong to the calculated collinear order, which may well not be the real one, and another order would have others.", "The remaining notes are on the crystal's structure and ground state.", "A non-collinear magnetic order, of which none was calculated, may be lower.", "r²SCAN can give a metal moments that are too large, or that the real one lacks, and can choose the wrong order.", "r²SCAN's large moments on Mn made several metals' volumes over 5% too large in our tests."], "structure": {"cell": {"a": 3.932, "b": 7.148, "c": 5.104}, "sites": [["Mn", "2a", 0, 0.0105, 0], ["Mn", "2a", 0, 0.3509, 0.2293], ["Ni", "2b", 0.5, 0.455, 0.5051], ["Ge", "2a", 0, 0.3093, 0.7348], ["Ge", "2b", 0.5, 0.1455, 0.262]], "relaxed_in": "r²SCAN", "starting_structure": "a calculated one from the Open Quantum Materials Database"}, "values": {"is_altermagnet": true, "largest_spin_moment_within_a_sphere_μB": 3.19, "wave_type": "d", "mean_splitting_in_the_top_1_eV_of_filled_states_eV": 0.048, "mean_splitting_in_the_bottom_1_eV_of_empty_states_eV": 0.075, "largest_splitting_in_those_filled_states_eV": 0.401, "largest_spin_polarisation_of_a_current_percent": 5, "is_clearly_below_other_sorts_of_order": false, "best_other_order_less_best_altermagnet_meV_per_magnetic_atom": null}, "ground_state": {"method": "r²SCAN", "program": "dft", "energy_above_hull_meV_per_atom": 144, "magnetic_order": "antiferromagnetic"}, "notes_on_the_results": {"notes": ["In the calculated order, spins are opposed in all of the Mn1–Mn1 pairs at 2.56 Å and in none of the Mn1–Mn2 pairs at 2.70 Å. An element's sites are numbered as they come in the structure. The real crystal's pattern can be another.", "It is an altermagnet, of d-wave type. No translation or inversion takes one spin's atoms to the other's, but a twofold screw rotation does. So the two spins' bands are split, with a sign that changes across two surfaces through Γ. Of the orders that were searched, the best that isn't an altermagnet came out no higher than it. That compares the best order of each sort on the structure and k-points of the search's rougher runs, and so leaves out what each gains by relaxing. An order that alternates from cell to cell is no altermagnet. For each of the 7 distinct ways to double the cell, the one that is most like this order was also run, with no atom moved from this order's own relaxed structure. The lowest of those, which alternates across the (010) planes, lies 36 meV per Mn higher.", "The splittings leave out spin–orbit coupling, and are between each band and the same band of the other spin at its k-point. A mean splitting is over a mesh of 1,009 k-points that is skewed to keep off the planes where symmetry allows no splitting. The largest splitting found in the top 1 eV of the filled states is 0.40 eV, between −0.25 and +0.15 eV from the Fermi level, at a point near k = (0.19, 0.21, 0.31). Bands are paired in order of energy, which understates a splitting where they cross. By BoltzTraP2, at 300 K and with one relaxation time for both spins, a current is polarised by up to 5%, one way along [0 2 3] and the other way along [0 2 −3]. Here k is in the reciprocal axes of the conventional cell.", "Its class and wave type belong to the distorted crystal, and can be others in space group Pmma, with which the relaxation began.", "The remaining notes are on the crystal's structure and ground state.", "The crystal's relaxation began in space group Pmma with 10 atoms in the primitive cell, and didn't keep that symmetry.", "Against the structure on which the magnetic orders were first compared, the lowest one's relaxation shifts atoms by up to 0.33 Å."]}, "run_times": {"this_property": ["r²SCAN single point with band energies (10 atoms, 630 k-points, bands at 504 k-points, spin-polarised): 62 s on 16 vCPUs (AMD EPYC).", "BoltzTraP2, band interpolation and Boltzmann transport for one spin (10 atoms, 7 bands, 399 irreducible k-points): 3 s on 16 vCPUs (AMD EPYC).", "r²SCAN single point, 8 runs (spin-polarised): from 17 s (10 atoms, 288 k-points) to 41 s (20 atoms, 144 k-points) on 16 vCPUs (AMD EPYC), summing to 3.9 min.", "Together these used 80 vCPU-minutes."]}}